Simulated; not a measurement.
{"formula": "Cr7C3", "space_group": "Pnma", "property": "a calculation that gave no result", "of": {"calculation": "a slab", "settings": {"faces": 3, "most_electrons": 2100, "hybrid_electrons": 1200, "states": true, "thickness": 12, "hybrid": false}, "face": "(1 0 0)"}, "method": {"name": "a slab, for the crystal as relaxed in r²SCAN", "program": "dft"}, "notes": ["The remaining notes are on the crystal's structure and ground state.", "r²SCAN puts the magnetic metals Cr, Fe and Co too low in energy beside many of their compounds, so one that has been made can seem unstable, most of all where that element is among its competing phases.", "r²SCAN can give a metal moments that are too large, or that the real one lacks, and can choose the wrong order."], "structure": {"cell": {"a": 4.501, "b": 6.944, "c": 11.961}, "sites": [["Cr", "4c", 0.0566, 0.25, 0.1235], ["Cr", "4c", 0.2561, 0.25, 0.7027], ["Cr", "4c", 0.2704, 0.25, 0.9141], ["Cr", "8d", 0.0485, 0.0642, 0.3103], ["Cr", "8d", 0.2527, 0.0665, 0.5171], ["C", "4c", 0.4584, 0.25, 0.063], ["C", "8d", 0.035, 0.0319, 0.8486]], "relaxed_in": "r²SCAN", "starting_structure": "a measured one from the Crystallography Open Database"}, "ground_state": {"method": "r²SCAN", "program": "dft", "energy_above_hull_meV_per_atom": 77, "magnetic_order": "antiferromagnetic"}, "notes_on_the_results": {"notes": ["The slab of (1 0 0) gave no values. A run needed more time or memory than it was given."]}, "run_times": {"this_calculation": ["The learned potential PET-OMat, first guess at the structure, which DFT may not use (40 atoms): 13 s on 4 vCPUs (AMD EPYC).", "The learned potential PET-OMat, screening and relaxations of candidate slabs, 6 runs: from 14 s (at most 96 atoms) to 5.1 min (at most 127 atoms, 7 faces) on 16 vCPUs (AMD EPYC), summing to 14 min.", "r²SCAN relaxation in a fixed cell, with its SCF unconverged, 2 runs (120 atoms, 24 k-points, spin-polarised, cell with vacuum): 2.4 to 4.3 h each on 32 vCPUs (AMD EPYC).", "r²SCAN relaxation in a fixed cell, with its SCF unconverged, 5 runs (spin-polarised, cell with vacuum): from 28 min (40 atoms, 48 k-points) to 4.4 h (80 atoms, 32 k-points) on 16 vCPUs (AMD EPYC), summing to 14 h.", "r²SCAN relaxation in a fixed cell, out of memory, 3 runs (spin-polarised, cell with vacuum): from 9 s (120 atoms, 24 k-points) to 11 s (80 atoms, 32 k-points) on 32 vCPUs (AMD EPYC), summing to 29 s.", "r²SCAN relaxation in a fixed cell (40 atoms, 48 k-points, spin-polarised, cell with vacuum, 12 steps): 3.3 h on 32 vCPUs (AMD EPYC).", "r²SCAN single point, 2 runs (40 atoms, spin-polarised): 4.6 min (96 k-points, cell with vacuum) and 17 min (576 k-points) on 16 vCPUs (AMD EPYC).", "Together these used 556 vCPU-hours."]}}